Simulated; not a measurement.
{"formula": "Cs3CuTeS9", "space_group": "Cmce", "property": "electric field gradients and quadrupole couplings", "method": {"name": "r²SCAN+rVV10", "program": "dft", "known_error": "In our tests on 74 crystals, 83 quadrupole couplings of various elements lay typically 10% from the measured ones, and within 25% four times in five, though small ones can be far off."}, "notes": ["The gradients are for atoms at rest. Vzz is the tensor's principal value of largest size. A coupling is the size of eQVzz/h, for the isotope's tabulated quadrupole moment Q (Stone, IAEA, INDC(NDS)-0833, 2021). A site's number counts its element's sites in the structure's order.", "Spin–orbit coupling is left out, which can move the gradients at and beside Te. In our tests it moved some heavy elements' by next to nothing, and Bi's in Bi₂Se₃ by over half.", "The remaining notes are on the crystal's structure and ground state.", "r²SCAN+rVV10 puts Cu's and Ag's filled d levels too high, so such a compound's gap is typically 0.6 to 1.1 eV too narrow, and can close."], "structure": {"cell": {"a": 20.984, "b": 13.082, "c": 11.907}, "sites": [["Cs", "8f", 0, 0.0412, 0.1684], ["Cs", "16g", 0.1545, 0.2027, 0.6779], ["Cu", "8d", 0.4311, 0, 0], ["Te", "8f", 0, 0.2342, 0.4209], ["S", "8f", 0, 0.1221, 0.5842], ["S", "16g", 0.0872, 0.159, 0.9532], ["S", "16g", 0.1261, 0.063, 0.3538], ["S", "16g", 0.2093, 0.133, 0.4027], ["S", "16g", 0.2197, 0.0243, 0.0837]], "relaxed_in": "r²SCAN+rVV10", "starting_structure": "a measured one from the Crystallography Open Database"}, "values": {"sites": {"Cs1": {"Vzz_1e21_V_per_m2": -2.99, "asymmetry": 0.77, "isotope": "133Cs", "quadrupole_coupling_size_MHz": 0.248, "highest_NQR_line_MHz": 0.05}, "Cs2": {"Vzz_1e21_V_per_m2": 6.22, "asymmetry": 0.34, "isotope": "133Cs", "quadrupole_coupling_size_MHz": 0.516, "highest_NQR_line_MHz": 0.109}, "Cu": {"Vzz_1e21_V_per_m2": 2.08, "asymmetry": 0.23, "Vzz_axis": "at 32° to its shortest bond (to S)", "isotope": "63Cu", "quadrupole_coupling_size_MHz": 11.1, "highest_NQR_line_MHz": 5.58}, "Te": {"Vzz_1e21_V_per_m2": -39.1, "asymmetry": 0.25}, "S1": {"Vzz_1e21_V_per_m2": 17.0, "asymmetry": 0.24, "isotope": "33S", "quadrupole_coupling_size_MHz": 28.6, "highest_NQR_line_MHz": 14.4}, "S2": {"Vzz_1e21_V_per_m2": 21.4, "asymmetry": 0.17, "isotope": "33S", "quadrupole_coupling_size_MHz": 35.9, "highest_NQR_line_MHz": 18.0}, "S3": {"Vzz_1e21_V_per_m2": 26.2, "asymmetry": 0.08, "isotope": "33S", "quadrupole_coupling_size_MHz": 43.9, "highest_NQR_line_MHz": 22.0}, "S4": {"Vzz_1e21_V_per_m2": -26.5, "asymmetry": 0.6, "isotope": "33S", "quadrupole_coupling_size_MHz": 44.4, "highest_NQR_line_MHz": 23.5}, "S5": {"Vzz_1e21_V_per_m2": -25.5, "asymmetry": 0.58, "isotope": "33S", "quadrupole_coupling_size_MHz": 42.9, "highest_NQR_line_MHz": 22.6}}}, "ground_state": {"method": "r²SCAN+rVV10", "program": "dft", "energy_above_hull_meV_per_atom": 0, "magnetic_order": "none"}, "notes_on_the_results": {"notes": ["By Löwdin's projections, Cu's d orbitals hold 9.76 electrons, and dxy + dx²−y² − (dxz + dyz)/2 − dz² is +0.07, with z along the axis of Vzz. These counts move charge from anions to cations, so they compare only between sites with like neighbours, and to about 0.03 electron. A positive imbalance makes Vzz more positive, but uneven p orbitals, which aren't counted, often outweigh it."]}, "run_times": {"this_property": ["r²SCAN+rVV10 single point with electric field gradients (56 atoms, 36 k-points): 68 s on 16 vCPUs (AMD EPYC).", "r²SCAN+rVV10 single point (56 atoms, 36 k-points): 1.8 min on 16 vCPUs (AMD EPYC).", "Together these used 47 vCPU-minutes."]}}